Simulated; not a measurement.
{"formula": "Cr4Al13Ge4", "space_group": "F-43m", "property": "relaxed structure and formation energy", "method": {"name": "r²SCAN", "program": "dft", "known_error": "On magnetic metals in our tests, it missed measured formation enthalpies by 0.08 eV per atom and volumes by 2% on average. Its competing phases and elements may have used any of our builds. Put on one zero, their energies agreed within 0.13 meV per atom in nine of ten, but about one magnetic run in fifty ended in another state."}, "notes": ["A learned potential took the relaxation's first steps, and DFT finished it. No distortion of lower symmetry was looked for, except any that an order of spins or orbitals brings, so the crystal may be unstable against one.", "The hull is built from a list of measured and predicted phases of these elements, in the same method. Most of those were relaxed by a learned potential and then loosely by DFT, which in a few left the potential's cell as it was.", "In our tests the cohesive energies of 22 transition metals missed by 0.4 eV per atom on average, and a compound carries its elements' errors in proportion.", "The states at the Fermi level are averaged over about 0.1 eV.", "A label such as Al1 counts that element's sites, in the structure's order.", "The formation energy is relative to antiferromagnetic bcc Cr, fcc Al and diamond Ge.", "Our list of phases has no other structure of this formula, so none was compared.", "r²SCAN puts the magnetic metals Cr, Fe and Co too low in energy beside many of their compounds, so one that has been made can seem unstable, most of all where that element is among its competing phases. In our tests, the formation energies of CoSb, Co₂P, Zr₂Co, HfCo₂, FeGe, FeSi and Cr₃Si lay about 0.1 to 0.2 eV per atom above measured ones, but those of Pt's alloys with Cr or Fe (CrPt₃, FePt, FePt₃ and Fe₃Pt) lay about as far below.", "r²SCAN can give a metal moments that are too large, or that the real one lacks, and can choose the wrong order."], "structure": {"cell": {"a": 10.975}, "sites": [["Cr", "16e", 0.3433, 0.3433, 0.3433], ["Al", "4a", 0, 0, 0], ["Al", "24f", 0.3139, 0, 0], ["Al", "24g", 0.5606, 0.25, 0.25], ["Ge", "16e", 0.1255, 0.1255, 0.1255]], "relaxed_in": "r²SCAN", "before_relaxation": {"source": "a guess, made by putting other elements into another crystal's structure, and relaxing or resizing it with learned potentials", "space_group": "F-43m", "cell": {"a": 11.041}, "sites": [["Cr", "16e", 0.3431, 0.3431, 0.3431], ["Al", "4a", 0, 0, 0], ["Al", "24f", 0.314, 0, 0], ["Al", "24g", 0.5605, 0.25, 0.25], ["Ge", "16e", 0.1247, 0.1247, 0.1247]]}}, "values": {"formation_energy_eV_per_atom": -0.049, "energy_above_hull_meV_per_atom": 103, "cohesive_energy_eV_per_atom": 3.68, "band_gap_eV": 0.0, "states_at_fermi_level_per_eV_per_atom": 0.19, "unenhanced_sommerfeld_coefficient_mJ_per_K2_per_mol_of_atoms": 0.44, "density_g_per_cm3": 4.27, "volume_Å3_per_atom": 15.74, "magnetic_order": "ferromagnetic", "kind_of_order_is_decided_in_this_method": true, "net_moment_μB_per_formula_unit": 2.45, "dimensions_of_bonding": 3, "is_polar": false, "nearest_neighbours_Å": {"Al–Ge": 2.39, "Cr–Ge": 2.44, "Cr–Al": 2.45}, "neighbours": {"Cr": "3 Ge at 2.44 Å, 6 Al (3 at 2.45 and 3 at 2.79 Å) and 3 Cr at 2.90 Å [icosahedron]", "Al1": "4 Ge at 2.39 Å [tetrahedron]", "Al2": "2 Cr at 2.45 Å (165° apart), 2 Ge at 2.84 Å and 8 Al (4 at 2.89 and 4 at 2.91 Å)", "Al3": "2 Cr at 2.79 Å, 2 Ge at 2.81 Å and 8 Al (4 at 2.91 and 4 at 2.94 Å)", "Ge": "7 Al (1 at 2.39, 3 at 2.81 and 3 at 2.84 Å) and 3 Cr at 2.44 Å"}, "shortest_distances_of_other_pairs_Å": {"Ge–Ge": 3.87}, "lowest_mixture_of_other_formulas": [{"formula": "CrAl3", "space_group": "I4/mmm", "share_of_atoms": 0.762, "formation_energy_eV_per_atom": -0.201, "structure_is_from": "the Materials Project"}, {"formula": "Ge", "share_of_atoms": 0.191}, {"formula": "Al", "share_of_atoms": 0.048}], "energy_above_that_mixture_meV_per_atom": 103}, "notes_on_the_results": {"notes": ["The relaxed crystal is itself among the listed phases, one built by analogy with a form of Cr₄Al₁₃Si₄."]}, "run_times": {"relaxation_and_ground_state": ["The learned potential PET-OMat, first guess at the structure, which DFT may not use (21 atoms): 7 s on 4 vCPUs (AMD EPYC).", "r²SCAN single point, 6 runs (21 atoms): from 12 s (5×5×5 k-mesh, light settings) to 32 s (128 k-points, spin-polarised, light settings) on 4 vCPUs (AMD EPYC), summing to 2.2 min.", "r²SCAN single point, 15 runs (spin-polarised): from 13 s (21 atoms, 256 k-points, light settings) to 10 min (84 atoms, 128 k-points) on 16 vCPUs (AMD EPYC), summing to 19 min.", "r²SCAN relaxation, 4 runs (spin-polarised): from 16 s (21 atoms, 5×5×5 k-mesh, 5 steps) to 3.4 min (84 atoms, 36 k-points, 5 steps) on 16 vCPUs (AMD EPYC), summing to 5.1 min.", "r²SCAN single point with band energies, 2 runs (21 atoms, 8×8×8 k-mesh, spin-polarised): 33 s (bands at 29 k-points) and 35 s (bands at 47 k-points) on 16 vCPUs (AMD EPYC).", "Together these used 6.8 vCPU-hours."]}}